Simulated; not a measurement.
{"formula": "Ca2TaWN5", "space_group": "Cmc2_1", "property": "spin–orbit splittings at the band edges", "method": {"name": "r²SCAN with spin–orbit coupling", "program": "dft", "known_error": "In our tests on 11 semiconductors with no atom heavier than tellurium, r²SCAN's split-off energies were typically 5% under the measured ones (in Carrier and Wei, arXiv:cond-mat/0403409), while its gaps are usually too narrow, and its spin splittings have had only one test against measurement (Sakano et al., arXiv:1205.3005)."}, "notes": ["The bands, and so the gap, were made self-consistent with spin–orbit coupling, with no atom moved.", "Coordinates of k are in the reciprocal axes of the conventional cell.", "The remaining notes are on the crystal's structure and ground state.", "The gap in r²SCAN is typically 20 to 30% too narrow, by our tests."], "values": {"r²SCAN_gap_without_the_coupling_eV": 1.92, "r²SCAN_gap_with_the_coupling_eV": 1.9, "valence_top_at": "near k = (0.21, 0.88, 0)", "conduction_bottom_at": "near k = (0.17, 0, 0)", "valence_spin_splitting_meV": 19, "conduction_spin_splitting_meV": 13}, "structure": {"cell": {"a": 3.286, "b": 13.36, "c": 10.987}, "sites": [["Ca", "4a", 0, 0.0917, 0], ["Ca", "4a", 0, 0.1481, 0.3468], ["Ta", "4a", 0, 0.2284, 0.6222], ["W", "4a", 0, 0.4517, 0.2266], ["N", "4a", 0, 0.0478, 0.6367], ["N", "4a", 0, 0.2754, 0.0108], ["N", "4a", 0, 0.3138, 0.2584], ["N", "4a", 0, 0.3655, 0.6622], ["N", "4a", 0, 0.4941, 0.8765]], "relaxed_in": "r²SCAN", "starting_structure": "a calculated one from the Alexandria database"}, "ground_state": {"method": "r²SCAN", "program": "dft", "energy_above_hull_meV_per_atom": 62, "magnetic_order": "none"}, "notes_on_the_results": {"notes": ["Without the coupling, neither edge is a threefold level that lies clear of the other bands, so no split-off energy is given.", "Spins at the valence edge: the band's two branches lie 19 meV apart. The edge is a valley away from the k-points at which time reversal makes them meet, so it has no linear coefficient. Of such points the band comes nearest to the edge at Γ, 172 meV lower, near which its branches part by 2αk, with α of 0.13 eV Å along [0 1 0] and next to nothing across it.", "Spins at the conduction edge: the band's two branches lie 13 meV apart, with their spins along [0 1 0]. The edge is a valley away from the k-points at which time reversal makes them meet, so it has no linear coefficient. Of such points the band comes nearest to the edge at the zone-boundary point k = (0.5, 0.5, 0), 276 meV higher, near which its branches part by 2αk, with α of 0.85 eV Å roughly along [1 0 0] and next to nothing across it."]}, "run_times": {"this_property": ["r²SCAN+SOC single point with band energies (18 atoms, 81 k-points, with a search for the band edges over many further k-points): 73 s on 16 vCPUs (AMD EPYC)."]}}